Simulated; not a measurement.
{"molecule": "GaMe2(iPr)", "what": "The cross section and rate for the ionisation of isopropyldimethylgallium by electrons, with its polarisability, in the gas", "formula": "C5H13Ga", "ligands": {"Me": "methyl", "iPr": "isopropyl"}, "about": "Each species is calculated as one molecule in vacuum, in its lowest form found. Molecules are chosen to fill series, and some have never been made.", "series": ["The ions of MMe2(iPr), in the gas", "The ions of GaMe2X, in the gas", "The ions of GaMeₙ(iPr), in the gas", "The ions of GaMe₃₋ₙ(iPr)ₙ, in the gas"], "method": {"structure": "The lowest form found of the neutral, a singlet, from starts that the learned potential OrbMol-v2 proposed. It was relaxed in ωB97X-D3(BJ), in PySCF.", "cross_section": "The binary-encounter-Bethe (BEB) model of Kim and Rudd (Phys. Rev. A 50, 3954), a formula with no fitted constant, on the binding and kinetic energies of Hartree–Fock orbitals from PySCF 2.15.1. Those are in def2-TZVP. The level with the largest share (100%) of the orbital that ωB97X-D3(BJ)'s ion lacks is moved to ωB97M-V's vertical ionisation energy, as is any that lies above that, and the others keep Hartree–Fock's energies, which are often too deep. The rates depend strongly on those levels, so they're rougher than the peak. It's the total over all the ions that a collision gives, but leaves out excitation followed by autoionisation. Orbitals of like energies are listed together. Atoms beyond Ne have that basis uncontracted, and SBKJC core potentials, after Huo and Kim (Chem. Phys. Lett. 319, 576). Ionisation from those cores is left out.", "on_G₀W₀'s_levels": "The same sum, on ωB97X-D3(BJ)'s orbitals in that basis, with their binding energies from PySCF's G₀W₀ (density-fitted, by analytic continuation), and with no level moved. Each estimates a band of the photoelectron spectrum, without spin–orbit coupling, though beyond about 20 eV a real band often breaks up into satellites. Levels that DFT puts deeper than 40 eV only keep DFT's energies, and are marked so. A level's make-up is Löwdin's, in the free atoms' orbitals.", "dipole_and_polarisability": "ωB97M-V without its VV10 term, in PySCF, with all electrons in x2c-TZVPPall and diffuse functions. The polarisability is the electronic part alone, from the dipole in small static fields."}, "checks_against_measurements": ["On 13 measured peak cross sections of main-group molecules (etchants, CO2 and halides of Si, Ga, Ge and Sn), BEB on Hartree–Fock's levels is off by a mean of 1.54 Å² (20.6%), and it misses the limits that were set beforehand (20% in values, 50% in their differences, and 85% of those with the right sign). Its mean signed error is -9.8%, and its largest is 3.71 Å². Its differences between related molecules are 38% off, and 10 of the 11 that are clearly not zero have the right sign. On those 13, BEB on G₀W₀'s levels is off by 22.7%, and misses the limits too. On 7 more (alcohols, oxides of nitrogen and C2H2), which are too few to judge, the two are off by 12.5% and 20.6%, or 16.1% and 19.5% with a rough value for SiMe4.", "The rates, and the cross sections away from the peak, aren't checked.", "On 240 measured photoelectron bands up to 20 eV, of 50 small closed-shell molecules with no metal (matched in order), G₀W₀ is off by a mean of 0.24 eV (1.6%) and at most 1.0 eV, which passes the limit of 3% that was set beforehand. On 58 measured first bands of closed shells, many with heavy atoms, G₀W₀ is off by a mean of 0.15 eV (1.3%) and at most 0.5 eV, which passes the limit of 3% that was set beforehand. Radicals' aren't checked.", "On 16 measured polarisabilities (of hydrides, halides, three metallocenes and OsO4), ωB97M-V is off by a mean of 0.31 Å³ (3.6%), which passes the limit of 6% that was set beforehand, as do its trends. It had no case like this one, so this counts as unchecked."], "vertical_ionisation_energy_eV": {"ωB97M-V": 8.72, "PBE0-D3(BJ)": 8.5, "r²SCAN-D4": 8.35, "B2GP-PLYP-D3(BJ)": 8.68, "CCSD(T)": 8.83}, "Hartree–Fock_orbitals_[binding_eV,kinetic_eV,electrons]": [[9.5, 36.2, 2, "moved to the ionisation energy"], [10.3, 35.1, 2], [12.6, 29.9, 2], [12.8, 33.5, 2], [13.8, 27.2, 2], [14.3, 26.6, 6], [14.6, 25.2, 4], [14.9, 27.1, 2], [16.1, 24.9, 2], [16.5, 23.6, 2], [21.0, 34.8, 2], [24.7, 37.7, 4], [25.0, 34.3, 2], [28.1, 41.9, 2], [31.0, 346.6, 10], [122.2, 166.8, 6], [178.2, 88.6, 2], [304.9, 435.9, 10]], "BEB_cross_section_Å²": {"10 eV": 0.218, "12 eV": 0.757, "15 eV": 2.12, "20 eV": 6.13, "30 eV": 11.7, "50 eV": 16.4, "70 eV": 17.4, "100 eV": 16.9, "200 eV": 13.4, "500 eV": 8.01, "1000 eV": 4.93}, "its_peak": {"eV": 74, "Å²": 17.4}, "BEB_rate_coefficient_for_Maxwellian_electrons_m³_per_s": {"kT = 2 eV": {"value": 4.4e-16, "with_the_methods'_highest_and_lowest_ionisation_energies": [4.2e-16, 5.1e-16]}, "kT = 3 eV": {"value": 3.4e-15, "with_the_methods'_highest_and_lowest_ionisation_energies": [3.3e-15, 3.7e-15]}, "kT = 5 eV": {"value": 2.2e-14, "with_the_methods'_highest_and_lowest_ionisation_energies": [2.2e-14, 2.3e-14]}, "kT = 10 eV": {"value": 1.2e-13, "with_the_methods'_highest_and_lowest_ionisation_energies": [1.2e-13, 1.2e-13]}}, "on_G₀W₀'s_levels": {"G₀W₀_levels_[binding_eV,kinetic_eV,electrons,make-up]": [[9.0, 38.4, 2, "66% C 2p"], [9.8, 37.8, 2, "74% C 2p"], [11.9, 30.9, 2, "57% C 2p, 40% H 1s"], [12.0, 34.1, 2, "74% C 2p, 24% H 1s"], [13.1, 28.9, 2, "57% C 2p, 23% H 1s"], [13.5, 27.5, 6, "59% C 2p, 38% H 1s"], [13.9, 26.6, 6, "61% C 2p, 32% H 1s"], [15.2, 25.1, 4, "67% C 2p, 24% H 1s"], [18.8, 37.5, 2, "32% C 2s, 31% H 1s"], [21.7, 50.3, 4, "48% C 2s, 36% H 1s"], [22.1, 35.2, 2, "48% C 2s, 34% H 1s"], [24.5, 223.7, 2, "58% Ga 3d, 24% C 2s"], [25.2, 204.4, 2, "54% Ga 3d, 29% C 2s"], [25.2, 288.9, 2, "80% Ga 3d"], [25.2, 346.2, 6, "98% Ga 3d"], [104.4, 165.6, 6, "100% Ga 3p", "DFT's"], [155.3, 87.9, 2, "99% Ga 3s", "DFT's"], [279.0, 435.5, 10, "99% C 1s", "DFT's"]], "BEB_cross_section_Å²": {"10 eV": 0.188, "12 eV": 0.766, "15 eV": 2.7, "20 eV": 7.17, "30 eV": 13.3, "50 eV": 18.1, "70 eV": 19.0, "100 eV": 18.4, "200 eV": 14.6, "500 eV": 8.74, "1000 eV": 5.39}, "its_peak": {"eV": 72, "Å²": 19.0}, "BEB_rate_coefficient_for_Maxwellian_electrons_m³_per_s": {"kT = 2 eV": 4.9e-16, "kT = 3 eV": 3.9e-15, "kT = 5 eV": 2.6e-14, "kT = 10 eV": 1.3e-13}, "agreement": "Its first level, at 8.96 eV, is 3% above ωB97M-V's vertical ionisation energy. Its peak is 9% above that on Hartree–Fock's levels, and its rate at kT = 3 eV is 16% above theirs."}, "in_ωB97M-V": {"dipole_moment_D": 0.17, "mean_polarisability_Å³": 13.9}, "atoms_in_ωB97X-D3(BJ)_Å": "Ga 0.000 0.000 0.000; C 0.954 0.592 1.622; H 0.904 -0.139 2.444; H 0.549 1.552 1.985; H 2.017 0.771 1.388; C -0.772 -1.808 -0.166; H -1.839 -1.750 -0.437; H -0.679 -2.404 0.754; H -0.273 -2.357 -0.983; C 0.968 2.279 -1.561; C -0.183 1.266 -1.518; C -0.361 0.541 -2.857; H 0.829 3.023 -2.366; H 1.935 1.781 -1.751; H 1.069 2.830 -0.612; H -1.117 1.825 -1.309; H 0.534 -0.053 -3.115; H -0.526 1.249 -3.689; H -1.215 -0.156 -2.840", "run_times": ["ωB97X-D3(BJ) relaxations of a neutral species, with its vibrations, and its single points in four functionals and with spin–orbit coupling, and its ions at that structure, its Hartree–Fock orbitals and its dipole in small fields, in PySCF (19 atoms): 432 s on 8 vCPUs (AMD EPYC).", "ωB97X-D3(BJ) single points of a neutral and its cation, with the neutral's Hartree–Fock orbitals and G0W0 levels, in PySCF (19 atoms): 100 s on 8 vCPUs (Intel Xeon)."]}